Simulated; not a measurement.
{"formula": "KAg11V4O16", "space_group": "Pbca", "property": "the band gap in LAK, TASK, mTASK or HLE17, semilocal stand-ins for a hybrid", "method": {"name": "a meta-GGA made for gaps, starting from the crystal as relaxed in r²SCAN", "program": "VASP 6.6.1", "settings": {"functional": "TASK"}, "in_general": "Each meta-GGA is self-consistent on the ground state's structure and magnetic order, without spin–orbit coupling. Against measured gaps, our mean signed errors for s–p semiconductors and for insulators over 4.5 eV were: TASK +0.1 and −0.5 eV, mTASK +0.4 and +0.5, LAK −0.2 and −2.4, HLE17 −0.3 and −1.7, and r²SCAN −0.6 and −2.5. All were low for oxides with empty d shells, and TASK averaged −0.7 in oxides and fluorides. VASP gives the levels, and our own scripts find the band edges. Any check in GPAW calls Libxc through a wrapper of our own for LAK and HLE17, and makes some of its PAW files afresh."}, "values": {"band_gap_in_TASK_in_eV": null, "excess_of_the_least_direct_gap_over_the_band_gap_in_TASK_in_eV": null}, "structure": {"cell": {"a": 10.421, "b": 16.594, "c": 10.612}, "sites": [["K", "4a", 0, 0, 0], ["Ag", "4b", 0, 0, 0.5], ["Ag", "8c", 0.0245, 0.1365, 0.276], ["Ag", "8c", 0.0307, 0.6348, 0.7913], ["Ag", "8c", 0.2106, 0.625, 0.9903], ["Ag", "8c", 0.2113, 0.1227, 0.4732], ["Ag", "8c", 0.2459, 0.2441, 0.7611], ["V", "8c", 0, 0.231, 0.9837], ["V", "8c", 0.2401, 0.003, 0.7346], ["O", "8c", 0.0825, 0.6667, 0.4237], ["O", "8c", 0.0804, 0.0005, 0.6851], ["O", "8c", 0.089, 0.2066, 0.5826], ["O", "8c", 0.1042, 0.1786, 0.8884], ["O", "8c", 0.106, 0.714, 0.1145], ["O", "8c", 0.181, 0.0797, 0.1761], ["O", "8c", 0.1869, 0.5876, 0.6762], ["O", "8c", 0.2429, 0.0032, 0.8969]], "relaxed_in": "r²SCAN", "starting_structure": "a measured one from the Crystallography Open Database"}, "notes_on_the_results": {"notes": ["Band gap in TASK, by VASP, on the structure that r²SCAN gave: not settled, since VASP was stopped at our time limit for one cycle."]}, "run_times": {"this_calculation": ["VASP, TASK ground state and band-edge search, unfinished, 2 runs (128 atoms, 8 k-points): 6.2 to 9.9 h each on 60 vCPUs (AMD EPYC)."]}}